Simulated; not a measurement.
{"defect": "a regular Hf atom, as a place where a carrier may trap itself", "place": "4.4 Å into the amorphous HfO₂ from interface 2, amorphous InGa₃Zn₂O₈ over amorphous HfO₂", "stack": "amorphous HfO₂ on amorphous InGa₃Zn₂O₈", "series": ["regular sites of one stack as traps, in a stack of amorphous HfO₂ on amorphous InGa₃Zn₂O₈"], "model": "The clean cell has 260 atoms and is 11.0 × 11.0 Å in the plane. It repeats 14 Å of amorphous InGa₃Zn₂O₈ and 12 Å of amorphous HfO₂, with no vacuum. The periodic stack has 14 Å of amorphous InGa₃Zn₂O₈ and 12 Å of amorphous HfO₂, with two abrupt interfaces and no hydrogen. Both glasses were melted and quenched together, with walls to keep their cations from mixing, on the learned potential NEP89, and then annealed on the learned potential PET-MAD, while a restraint kept the layers from polarising along the normal. This one was chosen from 8 that r²SCAN relaxed, by their energies, gaps, built-in fields and odd coordinations. It was quenched as InGaZnO₄, and Ga then replaced half of the In, evenly in depth and on the sites with fewer neighbours. r²SCAN aged it by keeping whichever of 601 local disturbances lowered it, and relaxed its atoms and its period at a fixed area. The glass rearranged on that replacement, with atoms moving by up to 2.3 Å, so a site may have other neighbours than in the InGaZnO₄ stack. It is one model of many possible local structures.", "method": "Plane-wave PAW DFT in our DFT code, with waves that fade out about a cutoff of 510 eV and end at 561, the one k-point (¼, ¼, ¼) and 0.01 eV of Gaussian smearing. The meta-GGA r²SCAN and the screened hybrid HSE06 each relaxed all the atoms, at a fixed lattice. The learned potential PET-MAD, which knows no charge, relaxed 32 starts near this site and proposed 2 forms. Rough neutral single points, and then the relaxed states' orbitals, suggested which charges could be stable with the Fermi level between about -0.2 and 4.5 eV on HSE06's scale below. No charge past ±4 was tried, nor past ±2 in a cell that differs from the clean one only by an O atom or an added H. r²SCAN relaxed the likeliest forms, and some that were built by rule, with the charge 0 or −1. In each charge that it held, it also relaxed any new form among the lowest two that another learned potential found from those forms and 32 or more distortions. That search had two rounds, whose starts and forms are counted together, repeats included. The second had more and other distortions, and handed up to twice as many forms to r²SCAN. HSE06 relaxed the lowest of them and further starts, with the charge 0 or −1. Each charge's lowest state was then solved again, in every functional, with a free spin and a search for lower electronic states. A charge counts only if it stays at the defect. Its periodic images are removed by this study's own solution of Komsa and Pasquarello's model, with a Gaussian charge and a fitted dipole between layers of calculated permittivity, lined up at the far atoms. As a check, HSE06 relaxed each state again in a cell of twice the area, without that search. A layer's band edges are calculated apart, in the same functional on a k-mesh, and lined up by the potential at its inner atoms. They are the bulk material's, and lack a thin layer's confinement, though a monolayer's are those of the lone sheet. A crystal's have r²SCAN's shift from spin–orbit coupling, which nothing else has, and a glass's lie in the tails of its bands. No energy has vibrations or temperature.", "known_errors": "Against 10 measured levels of dangling bonds at Si and SiC under SiO₂, HSE06 was 0.58 eV off on average (28% of the gap). That failed our check, as it did no better between like cases than predicting no change. On Si its +1/0 levels were on average 0.31 eV too low (28%), and its 0/−1 levels 0.13 eV too high (12%). On SiC those of a C adatom over a second-layer C, which may not be the measured centre, were 2.01 eV too high (62%). Against 46 measured levels of main-group defects in bulk crystals, placed in the middle of such stacks' channels, HSE06 gave a value for 43, and was 0.13 eV off on average (7% of the gap). That missed our marks, but beat predicting no change between like cases. Against 24 measured levels of transition metals placed likewise, HSE06 was 0.18 eV off on average (13% of the gap). That passed our check. Against 9 measured levels in insulators, which are less surely assigned, HSE06 gave a value for 7, and was 0.54 eV off on average (8% of the insulator's calculated gap), mostly too low. That missed our marks, but beat predicting no change between like cases. Against 36 measured valence offsets at insulators, HSE06 was 0.73 eV off on average (36% of their size), mostly too low. That missed our marks, but beat predicting no change between like cases. HSE06's isotropic hyperfine couplings were a median of 22% from 9 measured ones. That missed our marks, but beat predicting no change between like cases. A 4×4 k-mesh moved r²SCAN's formation energies of seven defects by up to 0.03 eV (about 1%) in a stack on Si that is 12 Å wide, and a Si vacancy's by 0.18 eV (about 5%) in one of 11 Å. The search for forms had one round unless the method says two, and it can miss a lower one, above all in a glass. After one round, a harder search put some charge over 0.1 eV lower in r²SCAN in 18 of 70 random defects, by 0.55 eV on average (19% of those formation energies) and up to 1.3. After two, a third round did so in 8 of 50 others, by 0.47 eV on average (23% of those formation energies) and up to 1.0. A state with fewer than two unpaired electrons had our DFT code's light search for lower electronic states, and its standard one lowered none of 180 such states. In 139 defects, VASP's r²SCAN levels on the same structures differed by 0.02 eV on average (0.8% of the first layer's HSE06 gap).", "notes": ["The clean stack has this site as it stands, so the formation energies are only those of charging or reshaping it.", "None of the other charges that were tried gave HSE06 a deep level in that range. This cell can't show a shallow level.", "The defect may have further levels in its own layer's wider gap, since a charge whose orbital lies in the bands of amorphous InGa₃Zn₂O₈ can't be kept on it here.", "In HSE06 the valence band of amorphous HfO₂ reaches into the gap of amorphous InGa₃Zn₂O₈, to 0.10 eV, so a level or a Fermi level under that lies in that band."], "conventions": "Edges, levels and orbitals count from each functional's own valence edge of amorphous InGa₃Zn₂O₈, where that layer comes nearest to the defect. A formation energy has the Fermi level there. Atoms keep their numbers in the clean stack. The near atoms' places count from the defect's centre, with z across the layers. Each is at its periodic image nearest that, so a bond may cross the cell's edge. An IAO charge is an atom's charge in our DFT code's intrinsic atomic orbitals.", "the_site_in_the_clean_stack_in_HSE06": {"atoms": [{"atom": "Hf158", "bonds_angstrom": ["O 1.967", "O 1.989", "O 2.010", "O 2.019", "O 2.182"], "iao_charge": 1.54}]}, "band_edges_eV": {"HSE06": {"amorphous InGa₃Zn₂O₈": {"valence": 0.0, "conduction": 2.86}, "amorphous HfO₂": {"valence": 0.1, "conduction": 5.65}}, "HISS": {"amorphous InGa₃Zn₂O₈": {"valence": 0.0, "conduction": 3.81}, "amorphous HfO₂": {"valence": 0.15, "conduction": 6.51}}, "TASK": {"amorphous InGa₃Zn₂O₈": {"valence": 0.0, "conduction": 2.71}, "amorphous HfO₂": {"valence": -0.05, "conduction": 5.26}}, "r²SCAN": {"amorphous InGa₃Zn₂O₈": {"valence": 0.0, "conduction": 1.71}, "amorphous HfO₂": {"valence": -0.04, "conduction": 4.41}}}, "lowest held charges as the Fermi level rises through the gap of amorphous InGa₃Zn₂O₈": {"HSE06": ["0"], "HISS": ["0"], "TASK": ["0"], "r²SCAN": ["0"]}, "charge_states": [{"charge": "0", "formation_energy_eV": {"HSE06": 0.0, "HISS": 0.0, "r²SCAN": 0.0}, "in_HSE06": {"net_spin_moment_mu_B": 0, "atoms": [{"atom": "Hf158", "bonds_angstrom": {"O226": 1.967, "O258": 1.989, "O194": 2.01, "O223": 2.019, "O100": 2.182}, "iao_charge": 1.54, "iao_charge_in_the_clean_stack": 1.54}], "largest_move_of_a_host_atom_angstrom": {"within 5 Å": 0.0, "beyond": 0.01}, "included_correction_for_periodic_images_eV": 0.0, "near_atoms_angstrom": {"Hf158": [0.0, 0.0, 0.0], "O226": [1.8, -0.69, -0.39], "O258": [-0.09, 1.18, 1.6], "O194": [-1.69, -0.21, -1.08], "O223": [0.17, 1.61, -1.2], "O100": [-0.14, -1.34, 1.71], "O241": [0.21, -2.5, -1.35], "O232": [0.49, -0.51, -2.97], "Hf150": [0.7, -0.11, 3.15], "O219": [-2.88, 0.53, 1.38], "Hf177": [-1.49, -1.86, -2.28], "Hf163": [-1.51, 1.36, -2.62], "Hf160": [2.11, -1.79, -2.21], "Hf145": [-1.9, 2.07, 2.3], "O108": [2.6, -0.57, 2.5], "Hf156": [3.64, -0.27, 0.47], "O202": [-2.7, 2.24, -1.24]}}, "change of HSE06's formation energy in a cell of twice the area, eV": 0.0}], "charges_tried_and_not_held": {"HSE06": {"−1": "an electron lay in the stack's own empty states, wholly or in part"}, "r²SCAN": {"−1": "an electron lay in the stack's own empty states, wholly or in part"}}, "run_times": ["r²SCAN relaxation in our DFT code (260 atoms): 227 s on 16 vCPUs (AMD EPYC).", "search of the defect's forms with the learned potential PET-MAD, 2 runs (260 atoms): 94 to 171 s each on 16 vCPUs (AMD EPYC, Intel Xeon).", "r²SCAN single point with a search for lower states in our DFT code (260 atoms): 201 s on 32 vCPUs (AMD EPYC).", "r²SCAN rough single points on the proposed forms in our DFT code, 2 runs (260 atoms): 75 to 77 s each on 16 vCPUs (AMD EPYC 9755).", "r²SCAN relaxation in our DFT code, 2 runs (260 atoms): 18 to 22 s each on one H100.", "relaxations with a learned potential, and not DFT, 2 runs (260 atoms): 8 to 14 s each on one shared H100.", "r²SCAN single point with a search for lower states in our DFT code (260 atoms): 22 s on one H100.", "HSE06 relaxation in our DFT code (260 atoms): 405 s on 32 vCPUs (AMD EPYC).", "HSE06 single point with a search for lower states in our DFT code (260 atoms): 1,134 s on 32 vCPUs (AMD EPYC).", "HSE06 relaxation in our DFT code, 3 runs (260 to 520 atoms): 23 to 48 s each on one H100.", "HSE06 single point with a search for lower states in our DFT code (260 atoms): 64 s on one H100.", "HISS single point with a search for lower states in our DFT code (260 atoms): 89 s on one H100.", "HISS single point with a search for lower states in our DFT code (260 atoms): 1,857 s on 32 vCPUs (Intel Xeon).", "TASK single point with a search for lower states in our DFT code (260 atoms): 22 s on one H100.", "TASK single point with a search for lower states in our DFT code (260 atoms): 219 s on 32 vCPUs (AMD EPYC).", "HSE06 relaxation in our DFT code (520 atoms): 54 s on one H200."]}